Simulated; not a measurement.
{"formula": "K2Ag2PbF6", "space_group": "C2/m", "property": "spin–orbit splittings at the band edges", "method": {"name": "r²SCAN with spin–orbit coupling", "program": "dft", "known_error": "In our tests on 11 semiconductors with no atom heavier than tellurium, r²SCAN's split-off energies were typically 5% under the measured ones (in Carrier and Wei, arXiv:cond-mat/0403409), while its gaps are usually too narrow, and its spin splittings have had only one test against measurement (Sakano et al., arXiv:1205.3005)."}, "notes": ["The bands, and so the gap, were made self-consistent with spin–orbit coupling, with no atom moved.", "The crystal has an inversion, which with time reversal keeps every level twofold, so no band's spins are split.", "Coordinates of k are in the reciprocal axes of the conventional cell.", "The remaining notes are on the crystal's structure and ground state.", "r²SCAN puts Cu's and Ag's filled d levels too high, so such a compound's gap is typically 1 to 2 eV too narrow, and can close.", "With spin–orbit coupling a gap in r²SCAN is usually too narrow, so it needn't be nearer the real one than the gap without."], "structure": {"cell": {"a": 11.871, "b": 6.208, "c": 6.118, "beta": 115.42}, "sites": [["K", "4i", 0.2347, 0, 0.6564], ["Ag", "4i", 0.4189, 0, 0.2571], ["Pb", "2a", 0, 0, 0], ["F", "4i", 0.2171, 0, 0.068], ["F", "8j", 0.0787, 0.2607, 0.3315]], "relaxed_in": "r²SCAN", "starting_structure": "a calculated one from the Alexandria database"}, "values": {"r²SCAN_gap_without_the_coupling_eV": 3.13, "r²SCAN_gap_with_the_coupling_eV": 3.02, "valence_top_at": "zone-boundary point k = (0, 0, 0.5)", "conduction_bottom_at": "zone-boundary point k = (0.5, 0.5, 0)", "valence_spin_splitting_meV": 0, "valence_spin_splitting_coefficient_α_eV_Å": 0, "conduction_spin_splitting_meV": 0, "conduction_spin_splitting_coefficient_α_eV_Å": 0}, "ground_state": {"method": "r²SCAN", "program": "dft", "energy_above_hull_meV_per_atom": 86, "magnetic_order": "none"}, "notes_on_the_results": {"notes": ["Without the coupling, neither edge is a threefold level that lies clear of the other bands, so no split-off energy is given."]}, "run_times": {"this_property": ["r²SCAN+SOC single point with band energies (11 atoms, 48 k-points, with a search for the band edges over many further k-points): 16 s on 16 vCPUs (Intel Xeon)."]}}